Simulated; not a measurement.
{"formula": "CrCoPt2", "space_group": "I4/mmm", "property": "orbital make-up of the electronic states", "method": {"name": "r²SCAN, with Löwdin's projections of the states", "program": "our DFT code", "known_error": "In our tests on 61 crystals, our DFT code and VASP agreed within 0.05 eV on a centre and 1 point on a share nine times in ten, but another choice of orbitals often changes a share by 10 to 60% of itself, and typically moves a centre by 0.1 eV, or by 0.3 for an early metal's d and 0.7 for a metal's p."}, "notes": ["Our DFT code projects the states on free atoms' orbitals, made orthogonal by Löwdin's method, and our own script averages over energy, so counts and shares are approximate.", "A shell's centre is the mean energy of the middle 80% of its filled states, over all its element's atoms, and its marks are the means around their 10% and 90% points. Its count includes its share of the bonds, so a formally empty shell has one too.", "Energies are from the Fermi level, and states are counted down to −12 eV, or −17 for Cr 3d. A shell may have gaps between its marks, so its centre is a mean and needn't be a level. Weight in a distant band can pull a mark far out, and the centre too.", "Densities of states are of both spins, and are converged to about 5%, except beside narrow peaks and in dips. Those at the Fermi level are averaged over about 0.1 eV, so beside a steep edge they take in its tail.", "The rest of the states lies in shells that aren't named, such as most elements' outer s, or in no orbital, as between the atoms. Most metals' empty p shells aren't projected on, so their neighbours' counts and shares take in part of that weight.", "These states are calculated without spin–orbit coupling, which would split Pt 5d.", "The remaining notes are on the crystal's structure and ground state.", "r²SCAN puts the magnetic metals Cr, Fe and Co too low in energy beside many of their compounds, so one that has been made can seem unstable, most of all where that element is among its competing phases.", "r²SCAN can give a metal moments that are too large, or that the real one lacks, and can choose the wrong order."], "caution": "The crystal's structure or ground state is in some doubt; see the notes after the results.", "values": {"filled_shells": {"Cr 3d": {"electrons_per_atom": 5.0, "centre_eV": -2.18, "lower_mark_eV": -5.3, "upper_mark_eV": -0.4}, "Co 3d": {"electrons_per_atom": 7.6, "centre_eV": -2.56, "lower_mark_eV": -5.0, "upper_mark_eV": -0.6}, "Pt 5d": {"electrons_per_atom": 9.0, "centre_eV": -3.91, "lower_mark_eV": -6.0, "upper_mark_eV": -1.5}}, "states_at_the_fermi_level_per_eV_per_atom": 0.87, "mean_states_per_eV_per_atom_in_ranges_from_the_fermi_level": {"−1.5 to 0 eV": 1.1, "−0.3 to 0 eV": 0.84, "0 to 0.3 eV": 0.85, "0 to 1.5 eV": 0.71}, "shares_at_the_fermi_level_percent": {"Cr 3d": 35, "Co 3d": 31, "Pt 5d": 24, "the rest": 10}, "states_at_the_fermi_level_per_eV_per_atom_of_its_element": {"Cr 3d": 1.23, "Co 3d": 1.07, "Pt 5d": 0.42}}, "structure": {"cell": {"a": 3.842, "c": 7.513}, "sites": [["Cr", "2a", 0, 0, 0], ["Co", "2b", 0, 0, 0.5], ["Pt", "4d", 0, 0.5, 0.25]], "relaxed_in": "r²SCAN", "starting_structure": "a calculated one from the Alexandria database"}, "ground_state": {"method": "r²SCAN", "program": "our DFT code", "energy_above_hull_meV_per_atom": 58, "magnetic_order": "antiferromagnetic", "kind_of_order_is_decided_in_this_method": false}, "notes_on_the_results": {"notes": ["Within 1.5 eV of the Fermi level the density of states, per eV and atom and averaged over about 0.1 eV, is highest (1.43) at −1.40 eV. Within 1.5 eV of the Fermi level it is lowest (0.58) at +1.40 eV.", "The remaining notes are on the crystal's structure and ground state.", "Another structure of this formula, one from the Materials Project in space group P4/mmm, lies 12 meV per atom below the crystal.", "The magnetic order is undecided, since the lowest states are too close to rank with confidence.", "In its magnetic order, a distortion strains the crystal by up to 0.2%, which is averaged out in the structure that is given."]}, "run_times": {"this_property": ["Our DFT code, r²SCAN single point with density of states (8 atoms, 448 k-points, 2,700-point k-mesh for the density of states, spin-polarised): 41 s on 16 vCPUs (Intel Xeon)."]}}